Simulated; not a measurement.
{"material": "amorphous C₄₂Si₃₅H₂₃ at 2.383 g/cm³", "nominal_atomic_percent": {"C": 42.0, "H": 23.0, "Si": 35.0}, "how_its_cells_were_made": "Learned potentials (NEPs) cooled 6 melts of about 122 atoms (starting temperature 3800 to 3900 K) at 8.2 to 33 K/ps, at the stated density. Of several coolings of each, the amorphous one of lowest energy was annealed by the learned potential PET-MAD. The amorphous ones were 6 from the NEP fitted to PBEsol. VASP, in r²SCAN+rVV10 without spin, then relaxed each glass's atoms at 0 K. Springs hindered gas molecules from forming while it was hot. The density is an input. So fast a quench leaves far more dangling bonds than a real film has, and the composition may really crystallise or unmix.", "cell": "Number 5 of 6. One cell's values scatter about the glass's.", "atoms_in_the_cell": {"C": 51, "H": 28, "Si": 42}, "structure": {"method": "A learned potential's quench, last relaxed in r²SCAN+rVV10 by our DFT code.", "cubic_cell_side_angstrom": 10.825, "positions_angstrom": {"C": [[2.57, 5.65, 8.09], [3.82, 9.33, 0.6], [4.4, 1.42, 1.2], [3.67, 0.47, 9.02], [0.32, 9.56, 1.53], [2.27, 2.68, 8.29], [8.19, 9.81, 3.46], [0.28, 9.7, 4.72], [4.97, 6.35, 9.92], [5.25, 0.19, 4.2], [3.36, 5.59, 4.88], [6.75, 8.74, 7.74], [8.43, 7.14, 2.65], [10.16, 2.26, 7.3], [4.87, 2.99, 3.78], [3.49, 8.21, 8.45], [1.08, 6.97, 5.6], [3.28, 9.51, 5.81], [2.39, 0.22, 2.96], [8.68, 2.2, 10.46], [0.05, 7.41, 8.35], [8.23, 6.09, 8.88], [0.04, 4.41, 9.61], [4.77, 9.27, 1.81], [6.41, 5.22, 3.85], [9.58, 3.47, 4.56], [5.73, 5.94, 6.97], [7.38, 2.14, 3.08], [2.24, 1.71, 5.44], [5.49, 3.36, 9.03], [7.88, 0.75, 5.78], [0.14, 3.87, 4.6], [0.65, 4.28, 5.94], [5.68, 7.88, 4.4], [7.97, 4.54, 8.74], [0.72, 10.61, 8.84], [10.07, 3.71, 1.74], [7.39, 3.63, 6.08], [5.01, 1.77, 6.69], [5.83, 9.68, 7.05], [10.26, 4.94, 6.71], [2.6, 8.23, 3.18], [1.25, 5.87, 2.45], [6.14, 4.0, 0.85], [4.17, 6.01, 2.15], [2.99, 4.24, 0.01], [8.5, 6.92, 5.76], [1.29, 1.73, 0.24], [10.61, 1.19, 2.98], [2.16, 7.23, 10.8], [2.25, 3.22, 2.75]], "H": [[7.69, 6.48, 9.75], [8.72, 6.09, 2.75], [1.06, 9.76, 9.43], [5.94, 10.6, 10.41], [10.02, 1.35, 7.88], [7.84, 9.59, 2.43], [10.51, 10.79, 9.12], [10.45, 8.38, 8.64], [10.77, 8.76, 5.12], [7.02, 0.91, 8.38], [6.02, 6.64, 9.88], [10.45, 9.32, 0.72], [9.49, 4.62, 1.56], [2.2, 0.69, 5.82], [1.49, 7.91, 5.96], [7.37, 5.72, 3.92], [9.97, 6.79, 0.1], [8.51, 10.7, 6.01], [0.78, 10.32, 7.79], [7.74, 7.22, 1.79], [8.45, 1.52, 0.46], [7.21, 9.16, 8.64], [9.32, 7.69, 2.35], [3.07, 8.47, 6.06], [0.43, 6.52, 2.12], [5.82, 9.38, 1.52], [8.72, 1.57, 9.57], [0.09, 10.47, 5.47]], "Si": [[10.34, 6.79, 6.59], [0.69, 4.19, 2.83], [7.15, 0.5, 4.06], [7.7, 7.98, 4.2], [1.92, 1.14, 9.34], [10.12, 10.19, 3.24], [10.45, 3.02, 0.07], [7.33, 7.04, 7.34], [1.86, 7.26, 8.85], [6.45, 4.22, 7.58], [1.21, 2.63, 6.74], [2.59, 5.79, 1.07], [2.78, 2.65, 1.04], [4.42, 7.81, 2.93], [3.86, 7.86, 10.27], [4.18, 2.15, 8.22], [9.26, 2.53, 2.95], [3.94, 9.84, 7.69], [6.43, 0.67, 7.03], [6.58, 3.44, 4.36], [5.08, 9.46, 5.29], [1.58, 1.73, 3.73], [4.22, 0.1, 2.62], [8.74, 4.92, 5.6], [4.3, 1.67, 5.08], [0.94, 0.48, 1.63], [4.49, 0.1, 10.62], [8.79, 2.35, 6.0], [4.33, 6.49, 8.14], [5.25, 6.16, 5.13], [7.19, 3.43, 10.09], [9.76, 3.91, 8.17], [5.77, 5.23, 2.13], [2.12, 9.68, 4.25], [3.59, 4.29, 3.57], [1.98, 6.7, 3.96], [1.95, 4.26, 9.21], [2.07, 5.51, 6.27], [5.74, 2.47, 2.05], [4.79, 4.53, 10.37], [2.02, 8.64, 1.32], [10.04, 6.21, 9.56]]}}, "density": {"method": "It's an input.", "g_per_cm3": 2.38}, "pressure": {"method": "The static pressure at that density, in r²SCAN+rVV10 by our DFT code.", "known_error": "It was within 1.5 GPa of VASP's in 19 films. It depends on the quench, and isn't a prediction of a deposited film's stress.", "gpa": -4.8}, "thermal_conductivity": {"method": "Calculated by the harmonic theory of Allen and Feldman, in r²SCAN+rVV10 without spin, by our plane-wave PAW DFT code. That relaxed the cell's atoms again at its volume, to 0.003 eV/Å, and found its force constants by perturbation theory, at 500 eV and the k-point (¼, ¼, ¼). They were interpolated to 4×4×4 wavevectors. The long-ranged forces of the Born charges are left out in this cell, where the filled and empty levels at that k-point, which may be a defect's, lie within 0.5 eV, and the levels there are smeared by 0.05 eV. A mode's diffusivity sums its couplings to the others by the heat flux, and we gave that sum's delta function a Gaussian's standard deviation of 1.8 meV, which is four spacings of the lower half of the modes. The modes have Bose–Einstein statistics, and the structure is frozen at every temperature. Anharmonicity, the long free paths of sound waves, any electrons' heat and a film's interfaces are left out.", "known_error": "It failed its check, and can read far too low. For 17 films of silicon nitride, silicon and carbon at room temperature, it gave a median 0.7 of the measured value, and 0.4 to 1.0 for eight in ten. It told them apart no better than one constant does. Hydrogenated silicon came out at a third of the measured value, and a bulk diamond-like carbon at under a tenth. Three carbon films read 0.8 to 1.5 at room temperature, and 0.4 to 0.9 at 100 K.", "cautions": ["Some of these results are doubtful; see the notes after them."], "at_300_k_w_per_m_k": 1.03, "along_x_y_and_z_at_300_k_w_per_m_k": [1.01, 1.01, 1.08], "by_temperature_w_per_m_k": {"100 K": 0.42, "150 K": 0.659, "200 K": 0.83, "250 K": 0.95, "300 K": 1.03, "400 K": 1.14, "500 K": 1.2, "600 K": 1.24}, "notes_on_the_results": {"cautions": ["In this cell, halving or doubling the Gaussian changes the value at 100 K by 20%."]}}, "run_times": ["r²SCAN+rVV10 relaxation, perturbation theory and Allen–Feldman sums in our DFT code (121 atoms): 575 s on 16 vCPUs (AMD EPYC)."]}